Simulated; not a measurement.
{"formula": "TiSi", "space_group": "Pnma", "property": "core-level shift in X-ray photoemission", "of": {"line": "Si 2p", "reference": "silicon, in space group 227"}, "method": {"name": "r²SCAN without spin–orbit coupling, with a core electron lifted to the Fermi level on one atom in a supercell of 32 atoms, and the valence electrons relaxed (ΔSCF). Our own script subtracts the reference crystal's result", "program": "VASP 6.6.1, with our DFT code and pydefect 0.10.1 for a charged supercell's images", "known_error": "In our tests on 43 lines of metals it missed the measured shifts by 0.3 eV on average, and Pd's and Pt's in intermetallics were about 0.6 too high."}, "notes": ["The reference is counted from its valence band's top, so the shift is higher than it would be from its Fermi level, by up to its gap. The reference's hole is corrected for its periodic images, and that is subtracted with it.", "A positive shift is a higher binding energy than the reference's. The initial-state part is from the level's depth in the ground state, and the screening part is positive where the hole is screened less well than in the reference. Satellites, vibrations and surfaces are left out.", "The level's depth is from the crystal's own cell, and the screening part from two runs of the supercell with the same settings, with the hole and without. There the hole's atom is a species of its own, and the others may have softer PAW files.", "The reference was calculated at its measured structure."], "structure": {"cell": {"a": 6.508, "b": 3.631, "c": 4.99}, "sites": [["Ti", "4c", 0.1759, 0.25, 0.1284], ["Si", "4c", 0.044, 0.25, 0.6448]], "relaxed_in": "r²SCAN", "starting_structure": "a calculated one from the Materials Project"}, "values": {"binding_energy_from_the_fermi_level_eV": 98.67, "binding_energy_shift_eV": -0.12, "initial_state_part_eV": 0.1, "screening_part_eV": -0.22, "counted_from": "the Fermi level", "reference_counted_from": "the valence band's top"}, "ground_state": {"method": "r²SCAN", "program": "our DFT code", "energy_above_hull_meV_per_atom": 0, "magnetic_order": "none"}, "run_times": {"this_property": ["Our DFT code, r²SCAN DFPT permittivity and Born charges with their ground state (2 atoms, 9×9×9 k-mesh, 9×9×9 k-mesh for the density and further k-points of its own for the field's response): 3 s on 4 vCPUs (AMD EPYC).", "pydefect, image-charge correction: 2 s on 4 vCPUs (AMD EPYC).", "Its runs, timed or not, include those on its reference."]}}